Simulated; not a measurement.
{"formula": "KOsONBr5", "space_group": "P-1", "property": "Bader charges", "method": {"name": "r²SCAN+rVV10, with Bader's analysis of the density", "program": "our DFT code", "known_error": "In our tests on over 100 crystals, our DFT code's and VASP's mean charges of an element differed by 0.01 e in the median, and by about 0.3 e at most, in perchlorates, where our DFT code's match a calculation with all the electrons."}, "notes": ["Sites are numbered by element in the order of the structure's list, and are given only where an element's atoms differ by 0.05 e or more.", "A Bader charge is not an oxidation state: in a salt it's usually smaller, and in an alloy it also counts how the atoms share the space.", "Our own script averages the atoms' charges, and gives any maximum of the density on a bond between two like atoms of a non-metal or metalloid to those atoms.", "The values leave out spin–orbit coupling.", "The remaining notes are on the crystal's structure and ground state.", "Without a U, the gap in r²SCAN+rVV10 of a compound with moments on an open d shell can be several times too narrow.", "The magnetic orders were compared without spin–orbit coupling, which is strong on Os, and can change which is lowest.", "r²SCAN+rVV10 can choose the wrong magnetic order, or give one to a crystal that really has none."], "values": {"mean_charges_e": {"K": 0.86, "Os": 1.38, "O": -0.34, "N": 0.16, "Br": -0.41}, "charges_of_unlike_sites_e": {"Br1": -0.41, "Br2": -0.39, "Br3": -0.54, "Br4": -0.35, "Br5": -0.39}, "mean_basin_volumes_Å3": {"K": 21.7, "Os": 14.4, "O": 16.3, "N": 11.0, "Br": 35.4}}, "structure": {"cell": {"a": 6.925, "b": 7.247, "c": 10.77, "alpha": 87.92, "beta": 76, "gamma": 81.52}, "sites": [["K", "2i", 0.2355, 0.2372, 0.0185], ["Os", "2i", 0.1402, 0.7304, 0.2629], ["O", "2i", 0.0133, 0.2117, 0.4651], ["N", "2i", 0.0487, 0.7617, 0.4277], ["Br", "2i", 0.0915, 0.9868, 0.7806], ["Br", "2i", 0.1247, 0.4627, 0.7529], ["Br", "2i", 0.2696, 0.6983, 0.0234], ["Br", "2i", 0.371, 0.4426, 0.2871], ["Br", "2i", 0.4097, 0.9282, 0.2546]], "relaxed_in": "r²SCAN+rVV10", "starting_structure": "a calculated one from the Open Quantum Materials Database"}, "ground_state": {"method": "r²SCAN+rVV10", "program": "our DFT code", "energy_above_hull_meV_per_atom": 34, "magnetic_order": "antiferromagnetic"}, "notes_on_the_results": {"notes": ["The basins leave out 7% of the cell, where the density is under 0.001 electrons per bohr³.", "The remaining notes are on the crystal's structure and ground state.", "The crystal's relaxation began in space group P2_1/m with 18 atoms in the primitive cell, and didn't keep that symmetry."]}, "run_times": {"this_property": ["Our DFT code, r²SCAN+rVV10 single point with Bader charges (36 atoms, 48 k-points, spin-polarised): 2.8 min on 16 vCPUs (Intel Xeon)."]}}